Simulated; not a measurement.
{"formula": "ZnAs2O4", "space_group": "P2_1/c", "property": "infrared spectrum", "method": {"name": "r²SCAN+rVV10, from the harmonic vibrations at Γ and the Born charges, with the response to a field in r²SCAN", "program": "dft", "known_error": "In our tests of r²SCAN on 200 measured infrared and Raman lines of 41 crystals, half of the frequencies were within 1.6% and nine in ten within 7%, soft ones worst, but no intensity was compared with a measurement."}, "notes": ["By symmetry, the optical modes are 21Ag + 21Bg, seen in Raman spectra alone; and 20Au + 19Bu, seen in infrared spectra alone.", "Only a few kinds of bond are examined in naming a mode's motion, so it may also stretch others.", "The lines are at their harmonic, transverse frequencies. Stability away from Γ wasn't calculated. Intensities are areas, averaged over directions and for a mole of the formula as it's written. A relative one has the largest as 100, and is null where symmetry forbids the line. Brackets give the direction of the field that is absorbed. Only the main shares of the kinetic energy are given.", "The remaining notes are on the crystal's structure and ground state.", "The gap in r²SCAN+rVV10 is typically 20 to 30% too narrow, by our tests."], "caution": "Some of these results are doubtful; see the notes after them.", "values": {"infrared_active_lines": 39, "strongest_line_cm-1": 592, "its_intensity_km_per_mol": 1168, "total_intensity_km_per_mol": 4435, "highest_polar_longitudinal_frequency_cm-1": 803, "lines": [{"frequency_cm-1": 24, "symmetry": "Ag", "relative_intensity": null, "raman_active": true, "kinetic_energy": "As 44%, Zn 33%, O 24%"}, {"frequency_cm-1": 28, "symmetry": "Bg", "relative_intensity": null, "raman_active": true, "kinetic_energy": "As 46%, Zn 32%, O 22%"}, {"frequency_cm-1": 44, "symmetry": "Bu (⊥ b)", "relative_intensity": 0, "raman_active": false, "kinetic_energy": "As 69%, O 19%"}, {"frequency_cm-1": 51, "symmetry": "Au (∥ b)", "relative_intensity": 0, "raman_active": false, "kinetic_energy": "As 66%, O 20%"}, {"frequency_cm-1": 51, "symmetry": "Bg", "relative_intensity": null, "raman_active": true, "kinetic_energy": "As 53%, Zn 26%, O 22%"}, {"frequency_cm-1": 55, "symmetry": "Bg", "relative_intensity": null, "raman_active": true, "kinetic_energy": "As 70%, O 21%"}, {"frequency_cm-1": 61, "symmetry": "Ag", "relative_intensity": null, "raman_active": true, "kinetic_energy": "As 66%, O 20%"}, {"frequency_cm-1": 84, "symmetry": "Ag", "relative_intensity": null, "raman_active": true, "kinetic_energy": "As 53%, O 33%"}, {"frequency_cm-1": 84, "symmetry": "Au (∥ b)", "relative_intensity": 0, "raman_active": false, "kinetic_energy": "As 49%, O 26%, Zn 24%"}, {"frequency_cm-1": 95, "symmetry": "Bu (⊥ b)", "relative_intensity": 1, "raman_active": false, "kinetic_energy": "Zn 45%, As 38%, O 18%"}, {"frequency_cm-1": 97, "symmetry": "Bg", "relative_intensity": null, "raman_active": true, "kinetic_energy": "As 41%, Zn 38%, O 21%"}, {"frequency_cm-1": 115, "symmetry": "Au (∥ b)", "relative_intensity": 0, "raman_active": false, "kinetic_energy": "O 50%, As 36%"}, {"frequency_cm-1": 119, "symmetry": "Ag", "relative_intensity": null, "raman_active": true, "kinetic_energy": "Zn 80%"}, {"frequency_cm-1": 121, "symmetry": "Au (∥ b)", "relative_intensity": 0, "raman_active": false, "kinetic_energy": "Zn 77%, O 15%"}, {"frequency_cm-1": 122, "symmetry": "Ag", "relative_intensity": null, "raman_active": true, "kinetic_energy": "O 54%, As 31%"}, {"frequency_cm-1": 133, "symmetry": "Bu (⊥ b)", "relative_intensity": 1, "raman_active": false, "kinetic_energy": "O 45%, As 34%, Zn 21%"}, {"frequency_cm-1": 136, "symmetry": "Bg", "relative_intensity": null, "raman_active": true, "kinetic_energy": "As 44%, O 30%, Zn 26%"}, {"frequency_cm-1": 149, "symmetry": "Au (∥ b)", "relative_intensity": 0, "raman_active": false, "kinetic_energy": "As 48%, Zn 31%, O 21%"}, {"frequency_cm-1": 150, "symmetry": "Ag", "relative_intensity": null, "raman_active": true, "kinetic_energy": "As 56%, O 25%, Zn 19%"}, {"frequency_cm-1": 165, "symmetry": "Ag", "relative_intensity": null, "raman_active": true, "kinetic_energy": "O 56%, Zn 25%, As 19%"}, {"frequency_cm-1": 166, "symmetry": "Au (∥ b)", "relative_intensity": 0, "raman_active": false, "kinetic_energy": "O 67%, As 18%, Zn 15%"}, {"frequency_cm-1": 175, "symmetry": "Bu (⊥ b)", "relative_intensity": 4, "raman_active": false, "kinetic_energy": "O 40%, As 32%, Zn 28%"}, {"frequency_cm-1": 177, "symmetry": "Bg", "relative_intensity": null, "raman_active": true, "kinetic_energy": "O 84%"}, {"frequency_cm-1": 194, "symmetry": "Bu (⊥ b)", "relative_intensity": 1, "raman_active": false, "kinetic_energy": "O 89%"}, {"frequency_cm-1": 198, "symmetry": "Bg", "relative_intensity": null, "raman_active": true, "kinetic_energy": "O 67%, Zn 17%, As 16%"}, {"frequency_cm-1": 203, "symmetry": "Ag", "relative_intensity": null, "raman_active": true, "kinetic_energy": "O 58%, As 28%"}, {"frequency_cm-1": 204, "symmetry": "Au (∥ b)", "relative_intensity": 0, "raman_active": false, "kinetic_energy": "As 52%, O 41%"}, {"frequency_cm-1": 214, "symmetry": "Bu (⊥ b)", "relative_intensity": 6, "raman_active": false, "kinetic_energy": "As 54%, O 41%"}, {"frequency_cm-1": 214, "symmetry": "Au (∥ b)", "relative_intensity": 1, "raman_active": false, "kinetic_energy": "O 49%, As 29%, Zn 22%"}, {"frequency_cm-1": 217, "symmetry": "Bg", "relative_intensity": null, "raman_active": true, "kinetic_energy": "As 64%, O 35%"}, {"frequency_cm-1": 220, "symmetry": "Ag", "relative_intensity": null, "raman_active": true, "kinetic_energy": "As 64%, O 33%"}, {"frequency_cm-1": 243, "symmetry": "Ag", "relative_intensity": null, "raman_active": true, "kinetic_energy": "Zn 50%, As 33%, O 17%"}, {"frequency_cm-1": 248, "symmetry": "Au (∥ b)", "relative_intensity": 0, "raman_active": false, "kinetic_energy": "Zn 42%, As 38%, O 20%"}, {"frequency_cm-1": 249, "symmetry": "Bu (⊥ b)", "relative_intensity": 4, "raman_active": false, "kinetic_energy": "O 36%, Zn 35%, As 29%"}, {"frequency_cm-1": 255, "symmetry": "Bg", "relative_intensity": null, "raman_active": true, "kinetic_energy": "As 69%, O 23%"}, {"frequency_cm-1": 260, "symmetry": "Bu (⊥ b)", "relative_intensity": 3, "raman_active": false, "kinetic_energy": "As 59%, O 40%"}, {"frequency_cm-1": 261, "symmetry": "Bg", "relative_intensity": null, "raman_active": true, "kinetic_energy": "O 49%, Zn 35%, As 17%"}, {"frequency_cm-1": 266, "symmetry": "Ag", "relative_intensity": null, "raman_active": true, "kinetic_energy": "As 54%, O 37%"}, {"frequency_cm-1": 267, "symmetry": "Au (∥ b)", "relative_intensity": 1, "raman_active": false, "kinetic_energy": "As 57%, O 36%"}, {"frequency_cm-1": 272, "symmetry": "Bu (⊥ b)", "relative_intensity": 0, "raman_active": false, "kinetic_energy": "Zn 70%, As 25%"}, {"frequency_cm-1": 272, "symmetry": "Bg", "relative_intensity": null, "raman_active": true, "kinetic_energy": "Zn 71%, As 24%"}, {"frequency_cm-1": 289, "symmetry": "Ag", "relative_intensity": null, "raman_active": true, "kinetic_energy": "O 64%, As 29%"}, {"frequency_cm-1": 293, "symmetry": "Au (∥ b)", "relative_intensity": 0, "raman_active": false, "kinetic_energy": "O 65%, As 28%"}, {"frequency_cm-1": 303, "symmetry": "Bg", "relative_intensity": null, "raman_active": true, "kinetic_energy": "O 50%, As 31%, Zn 19%"}, {"frequency_cm-1": 306, "symmetry": "Bu (⊥ b)", "relative_intensity": 0, "raman_active": false, "kinetic_energy": "O 54%, As 29%, Zn 17%"}, {"frequency_cm-1": 362, "symmetry": "Ag", "relative_intensity": null, "raman_active": true, "kinetic_energy": "O 74%, As 25%"}, {"frequency_cm-1": 364, "symmetry": "Au (∥ b)", "relative_intensity": 0, "raman_active": false, "kinetic_energy": "O 73%, As 26%"}, {"frequency_cm-1": 368, "symmetry": "Bu (⊥ b)", "relative_intensity": 6, "raman_active": false, "kinetic_energy": "O 69%, As 26%"}, {"frequency_cm-1": 374, "symmetry": "Bg", "relative_intensity": null, "raman_active": true, "kinetic_energy": "O 74%, As 23%"}, {"frequency_cm-1": 456, "symmetry": "Bu (⊥ b)", "relative_intensity": 30, "raman_active": false, "kinetic_energy": "O 69%, As 31%", "motion": "stretches As–O"}, {"frequency_cm-1": 462, "symmetry": "Ag", "relative_intensity": null, "raman_active": true, "kinetic_energy": "O 70%, As 30%", "motion": "stretches As–O"}, {"frequency_cm-1": 462, "symmetry": "Bg", "relative_intensity": null, "raman_active": true, "kinetic_energy": "O 70%, As 30%", "motion": "stretches As–O"}, {"frequency_cm-1": 466, "symmetry": "Au (∥ b)", "relative_intensity": 0, "raman_active": false, "kinetic_energy": "O 71%, As 29%", "motion": "stretches As–O"}, {"frequency_cm-1": 492, "symmetry": "Bu (⊥ b)", "relative_intensity": 25, "raman_active": false, "kinetic_energy": "O 89%"}, {"frequency_cm-1": 493, "symmetry": "Bg", "relative_intensity": null, "raman_active": true, "kinetic_energy": "O 89%"}, {"frequency_cm-1": 504, "symmetry": "Au (∥ b)", "relative_intensity": 7, "raman_active": false, "kinetic_energy": "O 87%"}, {"frequency_cm-1": 505, "symmetry": "Ag", "relative_intensity": null, "raman_active": true, "kinetic_energy": "O 87%"}, {"frequency_cm-1": 538, "symmetry": "Au (∥ b)", "relative_intensity": 5, "raman_active": false, "kinetic_energy": "O 90%"}, {"frequency_cm-1": 539, "symmetry": "Ag", "relative_intensity": null, "raman_active": true, "kinetic_energy": "O 89%"}, {"frequency_cm-1": 547, "symmetry": "Ag", "relative_intensity": null, "raman_active": true, "kinetic_energy": "O 86%"}, {"frequency_cm-1": 548, "symmetry": "Bg", "relative_intensity": null, "raman_active": true, "kinetic_energy": "O 83%, As 17%", "motion": "stretches As–O"}, {"frequency_cm-1": 552, "symmetry": "Bu (⊥ b)", "relative_intensity": 0, "raman_active": false, "kinetic_energy": "O 84%, As 16%", "motion": "stretches As–O"}, {"frequency_cm-1": 553, "symmetry": "Au (∥ b)", "relative_intensity": 49, "raman_active": false, "kinetic_energy": "O 86%"}, {"frequency_cm-1": 571, "symmetry": "Bu (⊥ b)", "relative_intensity": 8, "raman_active": false, "kinetic_energy": "O 94%"}, {"frequency_cm-1": 576, "symmetry": "Bg", "relative_intensity": null, "raman_active": true, "kinetic_energy": "O 96%"}, {"frequency_cm-1": 592, "symmetry": "Bu (⊥ b)", "relative_intensity": 100, "raman_active": false, "kinetic_energy": "O 93%", "motion": "stretches As–O"}, {"frequency_cm-1": 592, "symmetry": "Au (∥ b)", "relative_intensity": 0, "raman_active": false, "kinetic_energy": "O 92%", "motion": "stretches As–O"}, {"frequency_cm-1": 594, "symmetry": "Ag", "relative_intensity": null, "raman_active": true, "kinetic_energy": "O 92%", "motion": "stretches As–O"}, {"frequency_cm-1": 595, "symmetry": "Bg", "relative_intensity": null, "raman_active": true, "kinetic_energy": "O 93%", "motion": "stretches As–O"}, {"frequency_cm-1": 632, "symmetry": "Ag", "relative_intensity": null, "raman_active": true, "kinetic_energy": "O 90%", "motion": "stretches As–O"}, {"frequency_cm-1": 634, "symmetry": "Au (∥ b)", "relative_intensity": 21, "raman_active": false, "kinetic_energy": "O 90%", "motion": "stretches As–O"}, {"frequency_cm-1": 644, "symmetry": "Bg", "relative_intensity": null, "raman_active": true, "kinetic_energy": "O 90%", "motion": "stretches As–O"}, {"frequency_cm-1": 644, "symmetry": "Bu (⊥ b)", "relative_intensity": 2, "raman_active": false, "kinetic_energy": "O 90%", "motion": "stretches As–O"}, {"frequency_cm-1": 693, "symmetry": "Bu (⊥ b)", "relative_intensity": 80, "raman_active": false, "kinetic_energy": "O 89%", "motion": "stretches As–O"}, {"frequency_cm-1": 756, "symmetry": "Ag", "relative_intensity": null, "raman_active": true, "kinetic_energy": "O 91%", "motion": "stretches As–O"}, {"frequency_cm-1": 757, "symmetry": "Au (∥ b)", "relative_intensity": 15, "raman_active": false, "kinetic_energy": "O 91%", "motion": "stretches As–O"}, {"frequency_cm-1": 760, "symmetry": "Bg", "relative_intensity": null, "raman_active": true, "kinetic_energy": "O 91%", "motion": "stretches As–O"}, {"frequency_cm-1": 762, "symmetry": "Bu (⊥ b)", "relative_intensity": 0, "raman_active": false, "kinetic_energy": "O 91%", "motion": "stretches As–O"}, {"frequency_cm-1": 794, "symmetry": "Bg", "relative_intensity": null, "raman_active": true, "kinetic_energy": "O 86%", "motion": "stretches As–O"}, {"frequency_cm-1": 802, "symmetry": "Ag", "relative_intensity": null, "raman_active": true, "kinetic_energy": "O 87%", "motion": "stretches As–O"}, {"frequency_cm-1": 803, "symmetry": "Au (∥ b)", "relative_intensity": 0, "raman_active": false, "kinetic_energy": "O 87%", "motion": "stretches As–O"}]}, "structure": {"cell": {"a": 4.531, "b": 4.989, "c": 17.469, "beta": 91.07}, "sites": [["Zn", "4e", 0.2452, 0.0122, 0.2487], ["As", "4e", 0.0094, 0.7267, 0.0906], ["As", "4e", 0.4926, 0.7175, 0.9068], ["O", "4e", 0.0093, 0.2346, 0.8091], ["O", "4e", 0.1097, 0.6204, 0.9117], ["O", "4e", 0.3915, 0.6295, 0.0836], ["O", "4e", 0.496, 0.2372, 0.6936]], "relaxed_in": "r²SCAN+rVV10", "starting_structure": "a measured one from the Crystallography Open Database"}, "ground_state": {"method": "r²SCAN+rVV10", "program": "dft", "energy_above_hull_meV_per_atom": 0, "magnetic_order": "none"}, "notes_on_the_results": {"notes": ["The second strongest line, at 693 cm⁻¹, is 80% as strong as the strongest, so a small error could make them change places.", "The Born charges, as means over directions and each element's atoms, are 2.14 for Zn, 2.80 for As and −1.93 for O. A line's dipole needn't follow from the mean Born charges, since their principal values run from 2.20 to 3.35 for As and from −3.80 to −0.89 for O.", "The remaining notes are on the crystal's structure and ground state.", "An estimate puts this formula's other structure higher. It rests on a stored DFT result in the DFT code's r²SCAN+D4, shifted by a fit to the scale of the DFT code's r²SCAN+rVV10. Only the shift depends on a structure that a learned potential relaxed."]}, "run_times": {"this_property": ["r²SCAN+rVV10 finite-difference Γ-point phonons with their ground state (28 atoms, 24 k-points): 4.0 min on 16 vCPUs (AMD EPYC).", "r²SCAN DFPT permittivity and Born charges with their ground state (28 atoms, 24 k-points, further k-points of its own for the field's response): 60 s on 4 vCPUs (AMD EPYC).", "Together these used 68 vCPU-minutes."]}}